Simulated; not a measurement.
{"material": "amorphous SiO₂/largely crystalline HfO₂ with an oxide layer of 75% Ba and 25% Po", "family": "dipole layers between amorphous silica and largely crystalline hafnia", "design": {"dopant": "Ba", "codopant": "Po", "share": 25}, "added_cations_1e14_per_cm2": {"Ba": 5.44, "Po": 1.81}, "method": "Learned potentials made this structure. NEP89 quenched the two films, and PET-MAD relaxed them, and then, with every mass set to 25 u, melted the middle of the stack at 5000 K, held it at 3200 K for 4.5 ps, cooled it to 1400 K in 9 ps and then to 100 K, and relaxed it. r²SCAN at 500 eV (PAW, Γ point, dipole correction) then relaxed it for up to 12 steps, towards 0.12 eV/Å. Atoms tagged 0 stayed where the potentials put them, and those tagged 2 moved as one body. The undoped stacks' and crystalline oxides' values were calculated beforehand in the DFT code, with the same PAW files. A threshold shift is the vacuum step of a blank, which is the same stack with a layer of HfO₂, less this stack's.", "check_against_measurements": "This method missed its check: for six elements, differences between mean shifts were 0.32 V off, where 0.25 was allowed and predicting no change gives 0.44. That supports a large change's direction, and not its size. The other quantities are unchecked. No measured shift was compared for Ba. No measured shift was compared for Po.", "limits": "There is no silicon channel, gate metal or fixed charge, and the layer was put at the interface by hand. The potentials have no explicit long-range electrostatics. PET-MAD's energies favour large dipoles more than r²SCAN's do, so it probably exaggerates differences between layers. The slab's free faces can set its gap. The melt's height is fixed by an assumed volume for each oxide, which the added thickness mostly repeats.", "note": "This is one small glass. Its step scatters from glass to glass by 0.6 to 1.2 V, depending on the layer, so only the mean of many is a prediction. A state's shares are as the DFT code divides it among the atoms, and another division would give other shares.", "zero_of_the_shifts": "The blank only adds HfO₂ to HfO₂, which should shift nothing, yet its vacuum step lies 0.26 ± 0.05 V from that of the stack with no layer, for an unknown cause. So the zero of these shifts is unsure by about that much, and those from the blank were mostly more negative than the measured ones.", "threshold_shift_of_all_cells_V": {"mean": -1.208, "standard_error": 0.083, "cells": 128, "mean_from_the_stack_with_no_layer": -0.944}, "r2SCAN": {"vacuum_step_hafnia_less_silica_eV": 3.191, "slab_gap_eV": 1.282, "highest_filled_state_shares": {"O": 0.95, "Si": 0.0, "Hf": 0.05, "Ba": 0.0, "Po": 0.0}, "lowest_empty_state_shares": {"O": 0.67, "Si": 0.27, "Hf": 0.0, "Ba": 0.06, "Po": 0.0}, "threshold_shift_V": -4.619, "largest_force_left_eV_per_angstrom": 0.088, "dopants": {"Ba": {"effective_coordination_number": 5.63, "oxygen_bond_angstrom": 2.699, "share_of_its_oxygens_on_Si": 0.59, "share_of_its_oxygens_on_Hf": 0.47}, "Po": {"effective_coordination_number": 3.21, "oxygen_bond_angstrom": 2.022, "share_of_its_oxygens_on_Si": 0.14, "share_of_its_oxygens_on_Hf": 0.57}}, "Si_O_Si_bridges": 43, "oxygens_on_one_Si": 10, "O_O_bonds": 0}, "structure_from_the_learned_potentials": {"cell_angstrom": [10.5, 10.5, 30.0], "elements": "O Si Si Si O O O Si O O O Si Si O Si O Si Si Si O Si O O Si O O O Si Si O O O O O Si O O Si O O Si O O O O Si O O Si O O O O Si O Si O O O Si Si O O Si O O O O O O O O O O O O O O O Hf O O O Hf O O O Hf O O Hf O Hf O O O O Hf O O O Hf O O Hf O O Hf Hf Hf O O O Hf O Hf O O O O O Hf Hf Hf Hf O O O Hf Hf O O Hf O O O Hf Hf Hf O Hf O O O O Ba O O Ba O Po Ba Ba O O O O Po Ba O Ba O", "tags": "001111000001101110010001101001100011101001111100110101001111100011011110122121111112121212212111211222211221211221212212121221111222122211212221111111111111111111", "positions_angstrom": [[3.377, 3.662, 6.03], [4.443, 4.417, 7.013], [7.29, 6.811, 9.113], [2.822, 2.563, 12.407], [8.769, 9.685, 14.125], [2.078, 7.097, 12.405], [4.053, 10.207, 8.478], [3.452, 9.07, 7.475], [10.32, 10.194, 5.843], [0.429, 7.787, 7.126], [9.6, 4.135, 7.341], [3.304, 9.988, 12.059], [5.028, 0.191, 9.663], [0.727, 4.237, 5.386], [0.423, 2.933, 15.901], [5.164, 1.843, 9.639], [1.142, 8.038, 11.486], [1.226, 7.245, 8.475], [0.24, 4.218, 8.459], [9.827, 3.606, 14.809], [5.361, 7.169, 6.958], [0.87, 9.965, 8.298], [9.397, 2.346, 5.352], [9.349, 9.511, 12.668], [0.651, 1.319, 10.169], [4.699, 8.564, 6.571], [9.266, 2.393, 11.716], [9.644, 3.925, 5.754], [10.428, 0.563, 8.973], [2.003, 9.423, 11.288], [8.99, 0.09, 9.487], [4.219, 6.012, 6.891], [7.773, 5.666, 7.985], [6.551, 6.678, 5.966], [0.176, 1.612, 11.728], [5.345, 4.283, 10.804], [10.02, 3.776, 9.79], [0.819, 9.331, 6.798], [3.646, 3.331, 13.462], [2.749, 7.837, 8.313], [1.814, 3.294, 6.232], [8.268, 8.105, 9.241], [1.194, 2.596, 12.456], [3.078, 0.954, 12.631], [0.448, 1.329, 15.574], [2.969, 7.567, 13.739], [6.019, 4.172, 6.621], [0.948, 5.666, 8.571], [7.926, 9.489, 10.011], [6.57, 10.207, 9.445], [9.992, 1.498, 7.72], [10.24, 8.211, 12.299], [1.41, 1.772, 5.822], [4.389, 3.3, 9.991], [2.364, 9.515, 6.347], [7.235, 5.285, 6.476], [3.675, 9.025, 13.278], [3.086, 2.921, 10.807], [0.729, 7.672, 9.958], [9.352, 3.986, 11.321], [6.61, 5.067, 11.53], [4.112, 3.984, 8.538], [5.928, 7.349, 8.486], [10.37, 1.303, 6.138], [6.928, 6.395, 10.599], [9.972, 5.109, 12.168], [1.483, 3.366, 7.83], [8.041, 9.448, 11.616], [4.577, 10.073, 11.05], [7.78, 4.09, 10.874], [4.216, 6.651, 14.004], [8.346, 4.826, 5.359], [5.956, 2.793, 15.742], [3.313, 5.198, 22.83], [10.312, 10.447, 22.827], [8.258, 1.116, 16.055], [6.812, 7.725, 22.64], [8.318, 3.288, 20.058], [4.172, 10.365, 17.711], [1.028, 7.462, 16.709], [5.042, 6.125, 21.012], [1.622, 1.618, 21.004], [10.076, 6.957, 18.309], [10.313, 3.724, 24.216], [0.472, 4.233, 19.794], [8.561, 2.43, 24.587], [5.416, 3.281, 19.641], [1.562, 1.06, 23.11], [3.12, 4.602, 19.822], [5.062, 7.682, 24.596], [3.313, 3.722, 24.213], [7.398, 8.648, 19.576], [5.064, 1.059, 23.11], [0.671, 5.715, 15.717], [9.679, 7.925, 15.801], [2.005, 3.392, 16.099], [3.311, 2.471, 22.627], [8.209, 7.429, 17.337], [4.9, 1.194, 21.021], [1.566, 4.87, 24.647], [3.312, 10.444, 22.824], [8.563, 6.316, 23.127], [1.562, 2.43, 24.581], [6.902, 0.66, 18.994], [1.671, 4.13, 18.217], [8.563, 10.127, 24.644], [10.313, 5.2, 22.834], [5.756, 9.488, 18.278], [10.312, 8.979, 24.222], [3.392, 6.535, 19.884], [8.557, 6.388, 21.007], [5.063, 2.429, 24.582], [10.305, 2.475, 22.629], [9.78, 10.141, 15.99], [5.063, 4.869, 24.646], [8.824, 10.257, 19.463], [10.304, 7.726, 22.641], [8.56, 7.684, 24.602], [4.74, 8.027, 19.3], [6.811, 2.473, 22.628], [10.263, 9.023, 20.137], [8.562, 1.063, 23.113], [10.188, 2.534, 20.451], [5.065, 6.311, 23.124], [6.814, 3.722, 24.215], [8.579, 0.996, 21.076], [2.346, 6.28, 17.987], [10.395, 3.413, 17.368], [6.726, 2.091, 20.464], [3.313, 8.978, 24.219], [6.815, 5.198, 22.832], [1.564, 10.125, 24.641], [10.286, 7.105, 20.308], [5.062, 10.125, 24.642], [1.56, 7.683, 24.594], [8.564, 4.871, 24.648], [6.734, 6.933, 20.286], [3.58, 2.709, 20.402], [6.813, 8.977, 24.222], [8.071, 5.839, 16.009], [1.563, 6.312, 23.124], [6.814, 10.445, 22.827], [3.31, 7.723, 22.639], [5.73, 0.153, 14.556], [8.777, 9.502, 17.572], [4.269, 4.66, 15.419], [6.692, 5.371, 13.047], [10.179, 1.143, 19.001], [2.05, 10.272, 19.282], [0.998, 9.476, 16.954], [9.56, 5.664, 14.539], [6.308, 8.13, 14.148], [7.768, 3.653, 17.587], [6.471, 8.369, 16.777], [1.674, 6.789, 20.87], [7.173, 6.138, 18.563], [10.382, 0.219, 12.416], [7.04, 1.636, 14.539], [7.636, 2.534, 8.88], [2.106, 7.92, 15.029], [3.26, 0.87, 15.654], [2.646, 2.412, 18.645]]}, "structure_after_r2SCAN": {"cell_angstrom": [10.5, 10.5, 30.0], "elements": "O Si Si Si O O O Si O O O Si Si O Si O Si Si Si O Si O O Si O O O Si Si O O O O O Si O O Si O O Si O O O O Si O O Si O O O O Si O Si O O O Si Si O O Si O O O O O O O O O O O O O O O Hf O O O Hf O O O Hf O O Hf O Hf O O O O Hf O O O Hf O O Hf O O Hf Hf Hf O O O Hf O Hf O O O O O Hf Hf Hf Hf O O O Hf Hf O O Hf O O O Hf Hf Hf O Hf O O O O Ba O O Ba O Po Ba Ba O O O O Po Ba O Ba O", "tags": "001111000001101110010001101001100011101001111100110101001111100011011110122121111112121212212111211222211221211221212212121221111222122211212221111111111111111111", "positions_angstrom": [[3.377, 3.662, 6.03], [4.443, 4.417, 7.013], [7.27, 6.784, 9.132], [2.763, 2.51, 12.413], [8.614, 9.334, 14.113], [1.966, 6.983, 12.341], [4.053, 10.207, 8.478], [3.452, 9.07, 7.475], [10.32, 10.194, 5.843], [0.429, 7.787, 7.126], [9.6, 4.135, 7.341], [3.219, 9.887, 12.15], [4.964, 0.116, 9.748], [0.727, 4.237, 5.386], [0.093, 2.431, 15.812], [5.071, 1.77, 9.701], [1.069, 7.989, 11.477], [1.226, 7.245, 8.475], [0.24, 4.218, 8.459], [9.6, 3.135, 14.66], [5.361, 7.169, 6.958], [0.87, 9.965, 8.298], [9.397, 2.346, 5.352], [9.231, 9.399, 12.677], [0.599, 1.242, 10.229], [4.699, 8.564, 6.571], [9.198, 2.363, 11.641], [9.644, 3.925, 5.754], [10.428, 0.563, 8.973], [1.917, 9.386, 11.316], [8.961, 0.046, 9.399], [4.219, 6.012, 6.891], [7.773, 5.666, 7.985], [6.551, 6.678, 5.966], [0.078, 1.534, 11.79], [5.374, 4.172, 10.772], [10.046, 3.744, 9.778], [0.819, 9.331, 6.798], [3.592, 3.358, 13.39], [2.749, 7.837, 8.313], [1.814, 3.294, 6.232], [8.245, 8.076, 9.245], [1.133, 2.485, 12.494], [3.084, 0.907, 12.597], [0.116, 0.819, 15.529], [2.757, 7.35, 13.78], [6.019, 4.172, 6.621], [0.948, 5.666, 8.571], [7.898, 9.474, 9.992], [6.517, 10.183, 9.472], [9.992, 1.498, 7.72], [10.134, 8.156, 12.2], [1.41, 1.772, 5.822], [4.323, 3.252, 10.004], [2.364, 9.515, 6.347], [7.235, 5.285, 6.476], [3.383, 8.894, 13.395], [2.996, 2.92, 10.793], [0.692, 7.68, 9.922], [9.371, 3.97, 11.304], [6.595, 5.014, 11.508], [4.112, 3.984, 8.538], [5.928, 7.349, 8.486], [10.37, 1.303, 6.138], [6.829, 6.369, 10.592], [9.988, 5.063, 12.178], [1.483, 3.366, 7.83], [7.967, 9.458, 11.583], [4.491, 9.906, 11.088], [7.814, 4.14, 10.804], [4.03, 6.448, 13.989], [8.346, 4.826, 5.359], [5.489, 2.4, 15.831], [2.777, 4.42, 22.834], [9.776, 9.67, 22.831], [7.871, 0.692, 16.073], [6.276, 6.948, 22.644], [7.797, 2.58, 20.145], [3.698, 9.594, 17.711], [0.664, 6.936, 16.768], [4.561, 5.365, 21.015], [1.097, 0.913, 20.99], [9.687, 6.416, 18.335], [9.777, 2.946, 24.22], [-0.018, 3.47, 19.752], [8.025, 1.653, 24.591], [4.902, 2.588, 19.711], [1.026, 0.283, 23.114], [2.619, 3.945, 19.832], [4.526, 6.905, 24.6], [2.777, 2.945, 24.217], [7.074, 7.864, 19.45], [4.528, 0.282, 23.114], [0.405, 5.249, 15.7], [9.297, 7.385, 15.802], [1.677, 2.882, 16.065], [2.775, 1.694, 22.631], [7.801, 6.835, 17.44], [4.351, 0.456, 21.002], [1.03, 4.093, 24.651], [2.776, 9.667, 22.828], [8.026, 5.538, 23.131], [1.026, 1.652, 24.585], [6.386, -0.078, 19.029], [1.248, 3.483, 18.252], [8.027, 9.349, 24.648], [9.777, 4.422, 22.838], [5.29, 8.78, 18.332], [9.775, 8.202, 24.227], [2.9, 5.872, 19.998], [8.05, 5.683, 21.0], [4.526, 1.652, 24.586], [9.769, 1.698, 22.633], [9.423, 9.665, 16.063], [4.527, 4.092, 24.65], [8.35, 9.602, 19.444], [9.767, 6.949, 22.645], [8.024, 6.906, 24.606], [4.354, 7.336, 19.424], [6.275, 1.696, 22.632], [9.814, 8.437, 20.186], [8.026, 0.286, 23.117], [9.682, 1.825, 20.49], [4.529, 5.534, 23.128], [6.278, 2.945, 24.219], [8.063, 0.257, 21.072], [1.96, 5.738, 18.025], [10.003, 2.891, 17.25], [6.203, 1.371, 20.505], [2.776, 8.201, 24.223], [6.278, 4.421, 22.836], [1.028, 9.348, 24.645], [9.762, 6.529, 20.403], [4.525, 9.348, 24.646], [1.024, 6.906, 24.598], [8.028, 4.094, 24.652], [6.23, 6.232, 20.292], [3.076, 2.028, 20.453], [6.277, 8.2, 24.226], [7.793, 5.232, 16.079], [1.027, 5.535, 23.128], [6.277, 9.668, 22.831], [2.774, 6.946, 22.643], [5.462, -0.175, 14.455], [8.309, 8.942, 17.515], [3.839, 4.472, 15.584], [6.693, 5.273, 13.025], [9.654, 0.521, 18.944], [1.601, 9.604, 19.356], [0.584, 8.947, 17.001], [9.24, 5.215, 14.63], [6.148, 7.826, 14.249], [7.426, 3.075, 17.715], [6.032, 7.716, 16.798], [1.113, 6.036, 20.884], [6.697, 5.465, 18.544], [10.205, 0.172, 12.494], [6.668, 1.358, 14.633], [7.589, 2.444, 9.016], [1.815, 7.48, 15.056], [2.953, 0.476, 15.864], [2.192, 1.742, 18.631]]}, "run_times": ["melt and quench of 2 cells with the learned potential PET-MAD, 64 runs (162 atoms): 1,970 to 12,846 s each on 4 vCPUs (AMD EPYC, Intel Xeon).", "r²SCAN relaxation, 128 runs (162 atoms): 371 to 2,532 s each on 16 vCPUs (AMD EPYC, Intel Xeon).", "HSE06 single point, 4 runs (162 atoms): 584 to 1,464 s each on 16 vCPUs (AMD EPYC, Intel Xeon)."]}